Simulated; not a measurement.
{"formula": "ZrTi4N2", "space_group": "R-3m", "property": "orbital make-up of the electronic states", "method": {"name": "r²SCAN, with Löwdin's projections of the states", "program": "our DFT code", "known_error": "In our tests on 61 crystals, our DFT code and VASP agreed within 0.05 eV on a centre and 1 point on a share nine times in ten, but another choice of orbitals often changes a share by 10 to 60% of itself, and typically moves a centre by 0.1 eV, or by 0.3 for an early metal's d and 0.7 for a metal's p."}, "notes": ["Our DFT code projects the states on free atoms' orbitals, made orthogonal by Löwdin's method, and our own script averages over energy, so counts and shares are approximate.", "A shell's centre is the mean energy of the middle 80% of its filled states, over all its element's atoms, and its marks are the means around their 10% and 90% points. Its count includes its share of the bonds, so a formally empty shell has one too.", "What a shell has below the lowest energy that is counted, as in the 2s bands of N, O and F, is left out, so its count can be short.", "Energies are from the Fermi level, and states are counted down to −12 eV. A shell may have gaps between its marks, so its centre is a mean and needn't be a level. Weight in a distant band can pull a mark far out, and the centre too.", "Densities of states are of both spins, and are converged to about 5%, except beside narrow peaks and in dips. Those at the Fermi level are averaged over about 0.1 eV, so beside a steep edge they take in its tail.", "The rest of the states lies in shells that aren't named, such as most elements' outer s, or in no orbital, as between the atoms. Most metals' empty p shells aren't projected on, so their neighbours' counts and shares take in part of that weight."], "caution": "The crystal's structure or ground state is in some doubt; see the notes after the results.", "structure": {"cell": {"a": 3.007, "c": 37.356}, "sites": [["Zr", "3a", 0, 0, 0], ["Ti", "6c", 0, 0, 0.1334], ["Ti", "6c", 0, 0, 0.4053], ["N", "6c", 0, 0, 0.2312]], "relaxed_in": "r²SCAN", "starting_structure": "a calculated one from the Alexandria database"}, "values": {"filled_shells": {"Zr 4d": {"electrons_per_atom": 3.2, "centre_eV": -1.28, "lower_mark_eV": -2.3, "upper_mark_eV": -0.3}, "Ti 3d": {"electrons_per_atom": 2.7, "centre_eV": -2.12, "lower_mark_eV": -5.8, "upper_mark_eV": -0.3}, "N 2p": {"electrons_per_atom": 4.1, "centre_eV": -5.46, "lower_mark_eV": -6.5, "upper_mark_eV": -4.3}}, "states_at_the_fermi_level_per_eV_per_atom": 0.93, "mean_states_per_eV_per_atom_in_ranges_from_the_fermi_level": {"−1.5 to 0 eV": 0.79, "−0.3 to 0 eV": 0.85, "0 to 0.3 eV": 0.73, "0 to 1.5 eV": 0.75}, "shares_at_the_fermi_level_percent": {"Ti 3d": 68, "Zr 4d": 22, "N 2p": 3, "the rest": 8}, "states_at_the_fermi_level_per_eV_per_atom_of_its_element": {"Zr 4d": 1.42, "Ti 3d": 1.09, "N 2p": 0.086}}, "ground_state": {"method": "r²SCAN", "program": "our DFT code", "energy_above_hull_meV_per_atom": 102, "magnetic_order": "antiferromagnetic", "kind_of_order_is_decided_in_this_method": false}, "notes_on_the_results": {"notes": ["Within 1.5 eV of the Fermi level the density of states, per eV and atom and averaged over about 0.1 eV, is highest (1.18) at the lower end of that range. Within 1.5 eV of the Fermi level it is lowest (0.45) at −0.80 eV.", "The remaining notes are on the crystal's structure and ground state.", "The magnetic order is undecided, since the lowest states are too close to rank with confidence. DFT often gives a metal weak moments that the real one lacks, so this one's may not be real."]}, "run_times": {"this_property": ["Our DFT code, r²SCAN single point with density of states (14 atoms, 14×14×14 k-mesh, 25×25×25 k-mesh for the density of states, spin-polarised): 3.3 min on 16 vCPUs (AMD EPYC)."]}}